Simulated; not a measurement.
{"series": "A free film of Hf0.5Zr0.5O2, 6 layers of cations thick, with 4 in each, at its crystal's own lattice, doped with 1 × (1 Ta for Hf and 1 N for O) in the cell", "what_changes": "the phase and its face", "about": "These values are gathered from the members' own records, and the series may have further members that aren't given here. A pair of members is compared in the methods that have both. The methods disagree on it if two put it in opposite orders, each by more than any stated margin, and it's otherwise too close to tell if one is within that margin. Signs are counted likewise. A percentage is null where the mean size is within the margin. Agreement between methods doesn't show that they're right.", "quantities": [{"quantity": "the segregation energy from the middle to the top layer, in eV for each atom of the first-named dopant", "methods_and_checks": ["Single points, in VASP unless another code is named, on r²SCAN+rVV10 structures that the learned potential PET-MAD searched, at 0 K with static nuclei. One-shot HSE06 is HSE06's energy and levels on r²SCAN+rVV10's orbitals, without self-consistency. Each member is in the lowest form that was found to keep its phase and its dopants' depth, and their sites in those needn't be alike. r²SCAN+rVV10's segregation energies, against 4 estimated from annealed surfaces (Y in ZrO2 and Al2O3, Ca in MgO and Mg in Al2O3): 143% off on average (our mark is 50%), and 3 are too large in size; 4 of 4 have the right sign. This missed our marks. Their trends across dopants, and the solution energies, are unchecked. A search with twice the effort, from another seed, found a lower form, by over 0.05 eV a cell, in 3 of 35 of the dopants' depths that keep their phase. The largest gain was 1.05 eV a cell, or 70% of their mean solution energy."], "members": [{"member": "monoclinic (P2₁/c), (-111)", "r²SCAN+rVV10": -0.433, "r²SCAN": -0.441, "PBEsol": -0.419, "LDA": -0.431, "one-shot HSE06": -0.447}, {"member": "monoclinic (P2₁/c), (001)", "note": "Its record lists doubts.", "r²SCAN+rVV10": -0.722, "r²SCAN": -0.718, "PBEsol": -0.795, "LDA": -0.838, "one-shot HSE06": -0.814}, {"member": "polar orthorhombic (Pca2₁), (001), with 2 × (OH⁻ added on the polarisation's positive face and H⁺ added on its negative one)", "note": "Its record lists doubts. Its top is the polarisation's negative face.", "r²SCAN+rVV10": -1.116, "r²SCAN": -1.153, "PBEsol": -0.994, "LDA": -0.946, "one-shot HSE06": -1.064}, {"member": "polar orthorhombic (Pca2₁), (100)", "note": "Its record lists doubts.", "r²SCAN+rVV10": -0.7, "r²SCAN": -0.694, "PBEsol": -0.649, "LDA": -0.675, "one-shot HSE06": -0.683}, {"member": "tetragonal (P4₂/nmc), (101)", "note": "Its record lists doubts.", "r²SCAN+rVV10": -0.366, "r²SCAN": -0.433, "PBEsol": -0.434, "LDA": -0.372, "one-shot HSE06": -0.503}], "agreement": {"margin": 0.03, "all methods": {"on_each_member's_sign": {"agree": 5, "disagree": 0}, "on_each_pair's_order": {"agree": 8, "disagree": 1, "too_close_to_tell": 1}}, "r²SCAN against r²SCAN+rVV10": {"on_each_member's_sign": {"agree": 5, "disagree": 0}, "on_each_pair's_order": {"agree": 8, "disagree": 0, "too_close_to_tell": 2}, "mean_difference": -0.0204, "mean_absolute_difference_as_percent_of_the_mean_size": 3.7, "mean_absolute_difference_in_changes_between_members_as_percent_of_their_mean_size": 10.5}, "PBEsol against r²SCAN+rVV10": {"on_each_member's_sign": {"agree": 5, "disagree": 0}, "on_each_pair's_order": {"agree": 8, "disagree": 0, "too_close_to_tell": 2}, "mean_difference": 0.0092, "mean_absolute_difference_as_percent_of_the_mean_size": 9.8, "mean_absolute_difference_in_changes_between_members_as_percent_of_their_mean_size": 28.5}, "LDA against r²SCAN+rVV10": {"on_each_member's_sign": {"agree": 5, "disagree": 0}, "on_each_pair's_order": {"agree": 9, "disagree": 0, "too_close_to_tell": 1}, "mean_difference": 0.015, "mean_absolute_difference_as_percent_of_the_mean_size": 9.6, "mean_absolute_difference_in_changes_between_members_as_percent_of_their_mean_size": 33.7}, "one-shot HSE06 against r²SCAN+rVV10": {"on_each_member's_sign": {"agree": 5, "disagree": 0}, "on_each_pair's_order": {"agree": 8, "disagree": 1, "too_close_to_tell": 1}, "mean_difference": -0.0348, "mean_absolute_difference_as_percent_of_the_mean_size": 9.3, "mean_absolute_difference_in_changes_between_members_as_percent_of_their_mean_size": 27.2}}}, {"quantity": "the segregation energy from the middle to the second layer, in eV for each atom of the first-named dopant", "methods_and_checks": ["Single points, in VASP unless another code is named, on r²SCAN+rVV10 structures that the learned potential PET-MAD searched, at 0 K with static nuclei. One-shot HSE06 is HSE06's energy and levels on r²SCAN+rVV10's orbitals, without self-consistency. Each member is in the lowest form that was found to keep its phase and its dopants' depth, and their sites in those needn't be alike. r²SCAN+rVV10's segregation energies, against 4 estimated from annealed surfaces (Y in ZrO2 and Al2O3, Ca in MgO and Mg in Al2O3): 143% off on average (our mark is 50%), and 3 are too large in size; 4 of 4 have the right sign. This missed our marks. Their trends across dopants, and the solution energies, are unchecked. A search with twice the effort, from another seed, found a lower form, by over 0.05 eV a cell, in 3 of 35 of the dopants' depths that keep their phase. The largest gain was 1.05 eV a cell, or 70% of their mean solution energy."], "members": [{"member": "monoclinic (P2₁/c), (-111)", "r²SCAN+rVV10": -0.188, "r²SCAN": -0.184, "PBEsol": -0.184, "LDA": -0.206, "one-shot HSE06": -0.199}, {"member": "monoclinic (P2₁/c), (001)", "note": "Its record lists doubts.", "r²SCAN+rVV10": -0.137, "r²SCAN": -0.174, "PBEsol": -0.178, "LDA": -0.143, "one-shot HSE06": -0.296}, {"member": "polar orthorhombic (Pca2₁), (100)", "note": "Its record lists doubts.", "r²SCAN+rVV10": -0.153, "r²SCAN": -0.161, "PBEsol": -0.139, "LDA": -0.129, "one-shot HSE06": -0.187}, {"member": "tetragonal (P4₂/nmc), (101)", "note": "Its record lists doubts.", "r²SCAN+rVV10": -0.326, "r²SCAN": -0.393, "PBEsol": -0.29, "LDA": -0.16, "one-shot HSE06": -0.439}], "agreement": {"margin": 0.03, "all methods": {"on_each_member's_sign": {"agree": 4, "disagree": 0}, "on_each_pair's_order": {"agree": 1, "disagree": 2, "too_close_to_tell": 3}}, "r²SCAN against r²SCAN+rVV10": {"on_each_member's_sign": {"agree": 4, "disagree": 0}, "on_each_pair's_order": {"agree": 3, "disagree": 0, "too_close_to_tell": 3}, "mean_difference": -0.027, "mean_absolute_difference_as_percent_of_the_mean_size": 14.4, "mean_absolute_difference_in_changes_between_members_as_percent_of_their_mean_size": 40.2}, "PBEsol against r²SCAN+rVV10": {"on_each_member's_sign": {"agree": 4, "disagree": 0}, "on_each_pair's_order": {"agree": 4, "disagree": 0, "too_close_to_tell": 2}, "mean_difference": 0.00325, "mean_absolute_difference_as_percent_of_the_mean_size": 11.8, "mean_absolute_difference_in_changes_between_members_as_percent_of_their_mean_size": 40.0}, "LDA against r²SCAN+rVV10": {"on_each_member's_sign": {"agree": 4, "disagree": 0}, "on_each_pair's_order": {"agree": 3, "disagree": 1, "too_close_to_tell": 2}, "mean_difference": 0.0415, "mean_absolute_difference_as_percent_of_the_mean_size": 26.6, "mean_absolute_difference_in_changes_between_members_as_percent_of_their_mean_size": 96.7}, "one-shot HSE06 against r²SCAN+rVV10": {"on_each_member's_sign": {"agree": 4, "disagree": 0}, "on_each_pair's_order": {"agree": 3, "disagree": 1, "too_close_to_tell": 2}, "mean_difference": -0.0792, "mean_absolute_difference_as_percent_of_the_mean_size": 39.4, "mean_absolute_difference_in_changes_between_members_as_percent_of_their_mean_size": 86.9}}}, {"quantity": "the segregation energy from the second to the top layer, in eV for each atom of the first-named dopant", "methods_and_checks": ["Single points, in VASP unless another code is named, on r²SCAN+rVV10 structures that the learned potential PET-MAD searched, at 0 K with static nuclei. One-shot HSE06 is HSE06's energy and levels on r²SCAN+rVV10's orbitals, without self-consistency. Each member is in the lowest form that was found to keep its phase and its dopants' depth, and their sites in those needn't be alike. r²SCAN+rVV10's segregation energies, against 4 estimated from annealed surfaces (Y in ZrO2 and Al2O3, Ca in MgO and Mg in Al2O3): 143% off on average (our mark is 50%), and 3 are too large in size; 4 of 4 have the right sign. This missed our marks. Their trends across dopants, and the solution energies, are unchecked. A search with twice the effort, from another seed, found a lower form, by over 0.05 eV a cell, in 3 of 35 of the dopants' depths that keep their phase. The largest gain was 1.05 eV a cell, or 70% of their mean solution energy."], "members": [{"member": "monoclinic (P2₁/c), (-111)", "r²SCAN+rVV10": -0.245, "r²SCAN": -0.257, "PBEsol": -0.235, "LDA": -0.225, "one-shot HSE06": -0.248}, {"member": "monoclinic (P2₁/c), (001)", "note": "Its record lists doubts.", "r²SCAN+rVV10": -0.584, "r²SCAN": -0.544, "PBEsol": -0.617, "LDA": -0.695, "one-shot HSE06": -0.519}, {"member": "polar orthorhombic (Pca2₁), (100)", "note": "Its record lists doubts.", "r²SCAN+rVV10": -0.547, "r²SCAN": -0.532, "PBEsol": -0.51, "LDA": -0.546, "one-shot HSE06": -0.497}, {"member": "tetragonal (P4₂/nmc), (101)", "note": "Its record lists doubts.", "r²SCAN+rVV10": -0.04, "r²SCAN": -0.04, "PBEsol": -0.144, "LDA": -0.212, "one-shot HSE06": -0.065}], "agreement": {"margin": 0.03, "all methods": {"on_each_member's_sign": {"agree": 4, "disagree": 0}, "on_each_pair's_order": {"agree": 4, "disagree": 0, "too_close_to_tell": 2}}, "r²SCAN against r²SCAN+rVV10": {"on_each_member's_sign": {"agree": 4, "disagree": 0}, "on_each_pair's_order": {"agree": 5, "disagree": 0, "too_close_to_tell": 1}, "mean_difference": 0.0107, "mean_absolute_difference_as_percent_of_the_mean_size": 4.7, "mean_absolute_difference_in_changes_between_members_as_percent_of_their_mean_size": 8.8}, "PBEsol against r²SCAN+rVV10": {"on_each_member's_sign": {"agree": 4, "disagree": 0}, "on_each_pair's_order": {"agree": 6, "disagree": 0}, "mean_difference": -0.0225, "mean_absolute_difference_as_percent_of_the_mean_size": 13.0, "mean_absolute_difference_in_changes_between_members_as_percent_of_their_mean_size": 24.1}, "LDA against r²SCAN+rVV10": {"on_each_member's_sign": {"agree": 4, "disagree": 0}, "on_each_pair's_order": {"agree": 5, "disagree": 0, "too_close_to_tell": 1}, "mean_difference": -0.0655, "mean_absolute_difference_as_percent_of_the_mean_size": 21.5, "mean_absolute_difference_in_changes_between_members_as_percent_of_their_mean_size": 35.6}, "one-shot HSE06 against r²SCAN+rVV10": {"on_each_member's_sign": {"agree": 4, "disagree": 0}, "on_each_pair's_order": {"agree": 5, "disagree": 0, "too_close_to_tell": 1}, "mean_difference": 0.0217, "mean_absolute_difference_as_percent_of_the_mean_size": 10.1, "mean_absolute_difference_in_changes_between_members_as_percent_of_their_mean_size": 16.7}}}, {"quantity": "the solution energy in the middle, against the dopants' and the host's own compounds, in eV for each atom of the first-named dopant", "methods_and_checks": ["Single points, in VASP unless another code is named, on r²SCAN+rVV10 structures that the learned potential PET-MAD searched, at 0 K with static nuclei. One-shot HSE06 is HSE06's energy and levels on r²SCAN+rVV10's orbitals, without self-consistency. Each member is in the lowest form that was found to keep its phase and its dopants' depth, and their sites in those needn't be alike. r²SCAN+rVV10's segregation energies, against 4 estimated from annealed surfaces (Y in ZrO2 and Al2O3, Ca in MgO and Mg in Al2O3): 143% off on average (our mark is 50%), and 3 are too large in size; 4 of 4 have the right sign. This missed our marks. Their trends across dopants, and the solution energies, are unchecked. A search with twice the effort, from another seed, found a lower form, by over 0.05 eV a cell, in 3 of 35 of the dopants' depths that keep their phase. The largest gain was 1.05 eV a cell, or 70% of their mean solution energy."], "members": [{"member": "monoclinic (P2₁/c), (-111)", "r²SCAN+rVV10": 0.498, "r²SCAN": 0.469, "PBEsol": 0.484, "LDA": 0.53, "one-shot HSE06": 0.498}, {"member": "monoclinic (P2₁/c), (001)", "note": "Its record lists doubts.", "r²SCAN+rVV10": 0.504, "r²SCAN": 0.488, "PBEsol": 0.505, "LDA": 0.544, "one-shot HSE06": 0.526}, {"member": "polar orthorhombic (Pca2₁), (001), with 2 × (OH⁻ added on the polarisation's positive face and H⁺ added on its negative one)", "note": "Its record lists doubts. Its top is the polarisation's negative face.", "r²SCAN+rVV10": 0.505, "r²SCAN": 0.483, "PBEsol": 0.504, "LDA": 0.545, "one-shot HSE06": 0.51}, {"member": "polar orthorhombic (Pca2₁), (100)", "note": "Its record lists doubts.", "r²SCAN+rVV10": 0.527, "r²SCAN": 0.49, "PBEsol": 0.542, "LDA": 0.62, "one-shot HSE06": 0.522}, {"member": "tetragonal (P4₂/nmc), (101)", "note": "Its record lists doubts.", "r²SCAN+rVV10": 0.599, "r²SCAN": 0.545, "PBEsol": 0.588, "LDA": 0.658, "one-shot HSE06": 0.543}], "agreement": {"margin": 0.03, "all methods": {"on_each_member's_sign": {"agree": 5, "disagree": 0}, "on_each_pair's_order": {"agree": 2, "disagree": 0, "too_close_to_tell": 8}}, "r²SCAN against r²SCAN+rVV10": {"on_each_member's_sign": {"agree": 5, "disagree": 0}, "on_each_pair's_order": {"agree": 4, "disagree": 0, "too_close_to_tell": 6}, "mean_difference": -0.0316, "mean_absolute_difference_as_percent_of_the_mean_size": 6.0, "mean_absolute_difference_in_changes_between_members_as_percent_of_their_mean_size": 40.4}, "PBEsol against r²SCAN+rVV10": {"on_each_member's_sign": {"agree": 5, "disagree": 0}, "on_each_pair's_order": {"agree": 4, "disagree": 0, "too_close_to_tell": 6}, "mean_difference": -0.002, "mean_absolute_difference_as_percent_of_the_mean_size": 1.6, "mean_absolute_difference_in_changes_between_members_as_percent_of_their_mean_size": 31.1}, "LDA against r²SCAN+rVV10": {"on_each_member's_sign": {"agree": 5, "disagree": 0}, "on_each_pair's_order": {"agree": 4, "disagree": 0, "too_close_to_tell": 6}, "mean_difference": 0.0528, "mean_absolute_difference_as_percent_of_the_mean_size": 10.0, "mean_absolute_difference_in_changes_between_members_as_percent_of_their_mean_size": 62.7}, "one-shot HSE06 against r²SCAN+rVV10": {"on_each_member's_sign": {"agree": 5, "disagree": 0}, "on_each_pair's_order": {"agree": 2, "disagree": 0, "too_close_to_tell": 8}, "mean_difference": -0.0068, "mean_absolute_difference_as_percent_of_the_mean_size": 3.3, "mean_absolute_difference_in_changes_between_members_as_percent_of_their_mean_size": 73.8}}}, {"quantity": "the solution energy in the top layer, against the dopants' and the host's own compounds, in eV for each atom of the first-named dopant", "methods_and_checks": ["Single points, in VASP unless another code is named, on r²SCAN+rVV10 structures that the learned potential PET-MAD searched, at 0 K with static nuclei. One-shot HSE06 is HSE06's energy and levels on r²SCAN+rVV10's orbitals, without self-consistency. Each member is in the lowest form that was found to keep its phase and its dopants' depth, and their sites in those needn't be alike. r²SCAN+rVV10's segregation energies, against 4 estimated from annealed surfaces (Y in ZrO2 and Al2O3, Ca in MgO and Mg in Al2O3): 143% off on average (our mark is 50%), and 3 are too large in size; 4 of 4 have the right sign. This missed our marks. Their trends across dopants, and the solution energies, are unchecked. A search with twice the effort, from another seed, found a lower form, by over 0.05 eV a cell, in 3 of 35 of the dopants' depths that keep their phase. The largest gain was 1.05 eV a cell, or 70% of their mean solution energy."], "members": [{"member": "monoclinic (P2₁/c), (-111)", "r²SCAN+rVV10": 0.065, "r²SCAN": 0.028, "PBEsol": 0.065, "LDA": 0.098, "one-shot HSE06": 0.052}, {"member": "monoclinic (P2₁/c), (001)", "note": "Its record lists doubts.", "r²SCAN+rVV10": -0.218, "r²SCAN": -0.23, "PBEsol": -0.29, "LDA": -0.295, "one-shot HSE06": -0.288}, {"member": "polar orthorhombic (Pca2₁), (001), with 2 × (OH⁻ added on the polarisation's positive face and H⁺ added on its negative one)", "note": "Its record lists doubts. Its top is the polarisation's negative face.", "r²SCAN+rVV10": -0.611, "r²SCAN": -0.67, "PBEsol": -0.49, "LDA": -0.401, "one-shot HSE06": -0.554}, {"member": "polar orthorhombic (Pca2₁), (100)", "note": "Its record lists doubts.", "r²SCAN+rVV10": -0.173, "r²SCAN": -0.204, "PBEsol": -0.107, "LDA": -0.054, "one-shot HSE06": -0.162}, {"member": "tetragonal (P4₂/nmc), (101)", "note": "Its record lists doubts.", "r²SCAN+rVV10": 0.233, "r²SCAN": 0.112, "PBEsol": 0.154, "LDA": 0.285, "one-shot HSE06": 0.039}], "agreement": {"margin": 0.03, "all methods": {"on_each_member's_sign": {"agree": 4, "disagree": 0, "too_close_to_tell": 1}, "on_each_pair's_order": {"agree": 8, "disagree": 0, "too_close_to_tell": 2}}, "r²SCAN against r²SCAN+rVV10": {"on_each_member's_sign": {"agree": 4, "disagree": 0, "too_close_to_tell": 1}, "on_each_pair's_order": {"agree": 9, "disagree": 0, "too_close_to_tell": 1}, "mean_difference": -0.052, "mean_absolute_difference_as_percent_of_the_mean_size": 20.0, "mean_absolute_difference_in_changes_between_members_as_percent_of_their_mean_size": 12.5}, "PBEsol against r²SCAN+rVV10": {"on_each_member's_sign": {"agree": 5, "disagree": 0}, "on_each_pair's_order": {"agree": 10, "disagree": 0}, "mean_difference": 0.0072, "mean_absolute_difference_as_percent_of_the_mean_size": 26.0, "mean_absolute_difference_in_changes_between_members_as_percent_of_their_mean_size": 27.3}, "LDA against r²SCAN+rVV10": {"on_each_member's_sign": {"agree": 5, "disagree": 0}, "on_each_pair's_order": {"agree": 10, "disagree": 0}, "mean_difference": 0.0674, "mean_absolute_difference_as_percent_of_the_mean_size": 37.8, "mean_absolute_difference_in_changes_between_members_as_percent_of_their_mean_size": 33.5}, "one-shot HSE06 against r²SCAN+rVV10": {"on_each_member's_sign": {"agree": 5, "disagree": 0}, "on_each_pair's_order": {"agree": 9, "disagree": 0, "too_close_to_tell": 1}, "mean_difference": -0.0418, "mean_absolute_difference_as_percent_of_the_mean_size": 26.5, "mean_absolute_difference_in_changes_between_members_as_percent_of_their_mean_size": 29.6}}}, {"quantity": "the change in the top's vacuum level over the bottom's, with the dopants in the top layer, in eV", "methods_and_checks": [{"for": ["monoclinic (P2₁/c), (-111)", "monoclinic (P2₁/c), (001)", "polar orthorhombic (Pca2₁), (100)", "tetragonal (P4₂/nmc), (101)"], "about": "Single points, in VASP unless another code is named, on r²SCAN+rVV10 structures that the learned potential PET-MAD searched, at 0 K with static nuclei. One-shot HSE06 is HSE06's energy and levels on r²SCAN+rVV10's orbitals, without self-consistency. Each member is in the lowest form that was found to keep its phase and its dopants' depth, and their sites in those needn't be alike. It hasn't been checked against measurements. A search with twice the effort, from another seed, found a lower form, by over 0.05 eV a cell, in 3 of 35 of the dopants' depths that keep their phase. The largest gain was 1.05 eV a cell, or 70% of their mean solution energy. A doped film often has several nearly tied forms, and which is lowest can change the vacuum's step by 1 eV, or as much as its whole size."}, {"for": ["polar orthorhombic (Pca2₁), (001), with 2 × (OH⁻ added on the polarisation's positive face and H⁺ added on its negative one)"], "about": "Single points, in VASP unless another code is named, on r²SCAN+rVV10 structures that the learned potential PET-MAD searched, at 0 K with static nuclei. One-shot HSE06 is HSE06's energy and levels on r²SCAN+rVV10's orbitals, without self-consistency. Each member is in the lowest form that was found to keep its phase and its dopants' depth, and their sites in those needn't be alike. It hasn't been checked against measurements. A search with twice the effort, from another seed, found a lower form, by over 0.05 eV a cell, in 3 of 35 of the dopants' depths that keep their phase. The largest gain was 1.05 eV a cell, or 70% of their mean solution energy. With hydrogen on the faces, the levels depend on which of several nearly tied arrangements is lowest. In 33 of our first 94 watered films with several forms, those within 0.1 eV of each other differed by over 0.5 eV in the vacuum's step, and by up to 1.9 eV, or 30% of an ionisation energy. A doped film often has several nearly tied forms, and which is lowest can change the vacuum's step by 1 eV, or as much as its whole size."}], "members": [{"member": "monoclinic (P2₁/c), (-111)", "r²SCAN+rVV10": -0.26, "r²SCAN": -0.26, "PBEsol": -0.23, "LDA": -0.23}, {"member": "monoclinic (P2₁/c), (001)", "note": "Its record lists doubts. "}, {"member": "polar orthorhombic (Pca2₁), (001), with 2 × (OH⁻ added on the polarisation's positive face and H⁺ added on its negative one)", "note": "Its record lists doubts. Its top is the polarisation's negative face.", "r²SCAN+rVV10": 1.04, "r²SCAN": 1.04, "PBEsol": 1.01, "LDA": 1.02}, {"member": "polar orthorhombic (Pca2₁), (100)", "note": "Its record lists doubts.", "r²SCAN+rVV10": -0.25, "r²SCAN": -0.25, "PBEsol": -0.23, "LDA": -0.23}, {"member": "tetragonal (P4₂/nmc), (101)", "note": "Its record lists doubts.", "r²SCAN+rVV10": 0.26, "r²SCAN": 0.26, "PBEsol": 0.23, "LDA": 0.22}]}]}